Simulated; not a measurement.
{"title": "Selective deposition: binding and first reactions of Hhfac [hexafluoroacetylacetone (enol)] on amorphous Si₃N₄ with 4.3 NH₂ and 4.3 NH per nm²", "notation": "A star marks what is bound to the surface. hfac is hexafluoroacetylacetonato.", "series": [{"series": "Selective deposition: Hhfac [hexafluoroacetylacetone (enol)] on each surface", "what_changes": "the surface"}, {"series": "Selective deposition: each inhibitor on amorphous Si₃N₄ with 4.3 NH₂ and 4.3 NH per nm²", "what_changes": "the inhibitor"}], "method": {"slab": "The slab was cut from a glass that learned NEP potentials quenched from the melt, and that r²SCAN+rVV10 relaxed to zero stress. Its lower part is held, and the cut bonds there are capped with H. The learned PET-MAD-S 1.6 annealed both the glass and the slab's top, and r²SCAN+rVV10 then chose among several forms. For this record DFT relaxed all but the 39 held atoms of the slab's 105 (Si₃₁N₄₆H₂₈), in a periodic cell of 10.73 by 10.87 Å at 87° (1.16 nm²) that is 30 Å high.", "dft": "Plane-wave PAW DFT, with a cutoff of 570 eV (around which the plane waves fade out), the Γ point alone, Gaussian smearing of 0.01 eV and a dipole correction. Each gas is one molecule in a box, at the same cutoff. Structures were converged on r²SCAN+rVV10's own forces, to 0.03 eV/Å unless a doubt says otherwise, by our optimiser, in which a learned potential only chooses the next point. Each energy is then a single point with a search for lower electronic states, magnetic ones included. The values in HSE06-D3(BJ), optB88-vdW, rev-vdW-DF2 and ωB97M-V are such single points on r²SCAN+rVV10's structures, and not those methods' own minima or saddles. The values on a finer k-mesh are single points on the same structures.", "search_for_poses": "Poses of the whole molecule were proposed by the learned potential PET-MAD-S 1.6.0 and another learned potential, from 240 starts and by brief heating. DFT relaxed 9 of the lowest. The bound state is the lowest that stayed whole, of those and of the reactions' own starts, and a lower one may exist.", "search_for_reactions": "The sorts of reaction were chosen by rule, from the molecule's groups and the face's sites. Each was searched with the potential PET-MAD (PET-MAD-S 1.6, learned from r²SCAN without spin), with D3(BJ) added, from many docked starts at a few sites of each kind and from the lowest poses, by climbing from half-made bonds and by driving them. A second search with a learned potential proposed further paths. DFT followed the likeliest paths of the likeliest sorts, going by their tops and by how firmly their products are held. A product is its own path's, and a lower one may lie at another site. A saddle has a negative curvature in DFT, and was followed down on both sides. No barrier was searched for between the gas, the bound state and a path's own start, unless its outcome or doubts say so. A lower path, or another reaction altogether, may exist.", "warnings": "The optimiser's points go through the program's interface for dynamics, which can warn of a trajectory's energy whenever the search jumps to an unrelated structure. A real change of electronic state at a given structure shows against its single point, and is then listed as a doubt.", "states": "All of these are r²SCAN+rVV10's, unless a key names another method. An atom's number is its place in the cell, and a bonded neighbour is any atom within about 1.3 times the sum of the covalent radii, which at a saddle can be a mere contact. Energies count from the surface before the step, with any arriving gas far away. An imaginary wavenumber is from DFT's curvature along a direction that the optimiser's model gave, so its size is a lower limit. A slab's gap and edges are those of the whole thin slab at its k-points, surface states and underside included, so they aren't the material's own. Where a molecule has no bound empty level, its LUMO is a state of its box. The dipole is the whole cell's, and is positive where its positive end is on top. Positions are those of the molecule and the atoms that hold it, with the vacuum along +z."}, "known_errors": ["This method's transition states missed our check against measurements: r²SCAN+rVV10 put 18 of 19, mostly of small molecules on silicon and metals, lower against the gas than experiments do, and was off by 0.38 eV on average (76% of their mean size, or 3.7 decades in a rate at 250 °C), and rev-vdW-DF2 by 0.30 eV (59%). A second check judged r²SCAN+rVV10's mean errors by pass marks that we fixed beforehand. Its measurements are mostly of small molecules, and its desorptions mostly of weakly bound ones, near 200 K. The 55 free-energy barriers to desorption from metals were 22% off, mostly too high, which passes, but is no better than guessing one value for all (rev-vdW-DF2 was 30% off, mostly too low, and misses). Without Au and Ag r²SCAN+rVV10's error is 32%, which would miss. The 31 on bare oxides and graphite were 18% off, which passes (rev-vdW-DF2 was 29% off, and misses). The 20 prefactors of desorption were 1.5 decades off, mostly too high, which only just passes, but is no better than guessing one value for all. The 16 free-energy barriers to a first reaction on metals were 26% off, mostly too low, which misses (rev-vdW-DF2 was 26% off, mostly too low, and misses). The 14 free-energy barriers to a layer's decomposition on metals were 51% off, mostly too high, which misses, and is no better than guessing one value for all (rev-vdW-DF2 was 50% off, and misses). The worst was four times too high, in a perfect layer that left its fragments no free site, and 3 more layers gave no value. The 10 chances that a precursor reacts at a collision were 4.2 decades off, too high in 8, which misses, and is no better than guessing one value for all (rev-vdW-DF2 was 4.0 decades off, too high in 8, and misses). About half of those references are our estimates from the dose that saturates a face, whereas the calculation is for its best site. The 12 chances that H₂ or CH₄ reacts at a collision with a metal were 1.6 decades off, too high in 12, which passes (rev-vdW-DF2 was 1.0 decades off, too high in 10, and passes). The 43 full layers' densities were 27% off, which misses. On metals the outcome was right for 42 of 43 molecules that react on heating, and 18 of 27 that leave whole, which misses. Another 5 of its slowest cases hadn't ended. No rate was checked for a precursor of Mo, Ru or Hf, on a native oxide, or for any precursor on a layer.", "In r²SCAN+rVV10, 39 bound states moved by 0.02 eV on average (1% of the binding), and by 0.2 eV at most. The tops of 34 fastest reactions moved by 0.11 eV (11% of the barrier): four were lower by 0.1 to 0.5 eV, and three were higher, the worst by 0.8 and 1.2 eV. Once a slower reaction's top fell by 0.5 eV, which made it the fastest. Both searches share their potentials and their rules for sites, so they can miss the same path.", "Outside the rates, energies are electronic ones, extrapolated to no smearing, with no zero-point, thermal or entropy terms and no spin–orbit coupling. They hold for this slab and coverage, and the slab's size wasn't varied for this case.", "The face is one ideal slab, without steps, defects or impurities other than any that its description names, and it carries one such molecule in each cell.", "These are calculated steps on ideal slabs, and no forecast of whether or where a film grows, even where the methods agree. A rule that we built on such steps called 22 of 50 published cases of selective deposition rightly (44%), where always saying “no selectivity” gets 25.", "The Si₃N₄ slab isn't in its lowest form. The values here count from the slab as it was prepared, unless they say otherwise."], "doubts": ["This is one patch of 1.2 nm² of one glass, whose sites differ from each other and from other patches'. Its top has tetrahedra that share an edge, which may be unusually reactive."], "binding": {"value": {"quantity": "adsorption energy, which is negative where it binds. With its sign turned it's the barrier to desorption, if none lies in the way of adsorption", "eV": {"r²SCAN+rVV10": -0.87, "HSE06-D3(BJ)": -0.75, "optB88-vdW": -0.96, "rev-vdW-DF2": -0.73, "ωB97M-V": -0.87, "r²SCAN+rVV10 on a finer k-mesh": -0.86}, "agreement": "The slab's 5 methods with dispersion agree on the sign, and span 0.23 eV, or 26% of r²SCAN+rVV10's value."}, "relaxed_poses_above_the_lowest_in_r²SCAN+rVV10_eV": "0.00 (it reacted), 0.00 (it reacted), 0.10 (it reacted), 0.11 (it reacted), 0.12 (it reacted), 0.16 (it reacted), 0.34 (it reacted), 0.55, 0.55. These are the relaxations' own energies, before any search for a lower magnetic state.", "held_by": "1 hydrogen bond between its O and the face's H", "shortest_distances_Å": {"its O to the face's H": 2.14}, "states": {"the surface alone": {"bonded_neighbours_Å": {"H95": "N94 1.01", "N103": "H105 1.01, H104 1.01, Si71 1.73"}, "bader_charges_e": {"H95": 0.4, "N103": -1.53}, "gap_eV": {"r²SCAN+rVV10": 3.77, "HSE06-D3(BJ)": 4.4}, "band_edges_from_the_vacuum_eV": {"r²SCAN+rVV10": {"highest_filled": -4.53, "lowest_empty": -0.76}, "HSE06-D3(BJ)": {"highest_filled": -5.15, "lowest_empty": -0.75}}, "dipole_e_Å": 0.48}, "the free molecule": {"bonded_neighbours_Å": {"O106": "C107 1.23", "C107": "O106 1.23, C108 1.43, C115 1.54", "F112": "C111 1.34"}, "bader_charges_e": {"O106": -1.15, "C107": 1.0, "F112": -0.67}, "homo_lumo_gap_eV": {"r²SCAN+rVV10": 3.76, "HSE06-D3(BJ)": 4.67}}, "the bound molecule": {"bonded_neighbours_Å": {"H95": "N94 1.01", "N103": "H104 1.01, H105 1.01, Si71 1.73", "O106": "C107 1.24", "C107": "O106 1.24, C108 1.43, C115 1.54", "F112": "C111 1.34"}, "bader_charges_e": {"H95": 0.43, "N103": -1.52, "O106": -1.19, "C107": 1.02, "F112": -0.67, "sum over the atoms from the gas": -0.13}, "gap_eV": {"r²SCAN+rVV10": 1.57, "HSE06-D3(BJ)": 2.51}, "dipole_e_Å": 0.22}}, "vibrations": {"method": "r²SCAN+rVV10, harmonic, with imaginary wavenumbers written as negative", "moving_atoms": "C5H3F6O2", "zero_point_energy_less_the_reactants_eV": 0.02, "wavenumbers_per_cm": [3482, 3248, 2903, 1679, 1649, 1460, 1400, 1326, 1255, 1188, 1175, 1170, 1126, 1119, 1116, 1093, 938, 928, 821, 815, 743, 731, 703, 662, 585, 574, 536, 523, 507, 451, 433, 355, 328, 315, 270, 244, 228, 155, 132, 114, 82, 66, 58, 52, 50, 36, 34, 23]}, "positions_Å": "Si71 1.90 12.25 13.25; N94 6.81 13.75 13.82; H95 6.03 13.66 14.45; N103 1.56 12.63 14.90; H104 0.88 12.02 15.36; H105 1.32 13.60 15.07; O106 4.61 12.88 15.84; C107 3.69 12.43 16.53; C108 3.47 11.03 16.76; C109 4.34 10.16 16.19; O110 5.38 10.50 15.45; C111 4.22 8.66 16.37; F112 3.27 8.34 17.25; F113 5.38 8.13 16.80; F114 3.91 8.06 15.20; C115 2.92 13.42 17.42; F116 1.71 12.97 17.78; F117 3.64 13.60 18.54; F118 2.77 14.61 16.84; H119 2.65 10.68 17.36; H120 5.31 11.51 15.38"}, "reactions": [{"sort": "a reaction in which its O–H bond parts", "equation": "Hhfac → C₅HO₂F₆* + H*", "reacting_bonds": {"where_the_path's_search_began": "as in a pose that reacted while it was relaxed", "bonds_to_form": ["H120–N70"], "bonds_to_break": ["O110–H120"]}, "outcome": "No barrier was found along this path. DFT followed it downhill to the reacted state. It starts 0.45 eV below the reactants apart, with the gas's nearest atom 2.5 Å from one of the surface's.", "values": [{"quantity": "reaction energy with all the products on the surface, from the reactants apart", "eV": {"r²SCAN+rVV10": -1.42, "HSE06-D3(BJ)": -1.32, "optB88-vdW": -1.55, "rev-vdW-DF2": -1.25, "ωB97M-V": -1.45, "r²SCAN+rVV10 on a finer k-mesh": -1.41}, "agreement": "The slab's 5 methods with dispersion agree on the sign, and span 0.30 eV, or 21% of r²SCAN+rVV10's value."}], "states": [{"state": "the path's start", "is": "no minimum, but the point from which DFT's free relaxation began, as the potential's search placed it", "energy_eV": -0.45, "lengths_Å": {"H120–N70": 3.02, "O110–H120": 1.0}}, {"state": "the path's end", "is": "a minimum", "energy_eV": -1.42, "lengths_Å": {"H120–N70": 1.04, "O110–H120": 2.18}, "bonded_neighbours_Å": {"N70": "H120 1.04, Si69 1.81, Si60 1.86, Si71 1.88", "O110": "C109 1.25", "H120": "N70 1.04"}, "bader_charges_e": {"N70": -2.11, "O110": -1.25, "H120": 0.49, "sum over the atoms from the gas": -0.44}, "gap_eV": {"r²SCAN+rVV10": 2.52, "HSE06-D3(BJ)": 3.54}, "dipole_e_Å": -0.11}]}, {"sort": "scission of its O–H bond", "equation": "Hhfac → hfac* + H*, by O–H scission, opening one of the face's Si–N bonds", "reacting_bonds": {"where_the_path's_search_began": "with the molecule's H brought to an NH bonded to two Si, and its O to a Si atom bonded to four N and one Si, across the bond between those", "bonds_to_form": ["H120–N72", "O106–Si69"], "bonds_to_break": ["O110–H120", "N72–Si69"]}, "outcome": "One saddle was found on the path. At the path's start a proton had already moved. Driven back in DFT, that met no clear barrier.", "values": [{"quantity": "barrier, from the bound molecule to the highest saddle", "eV": {"HSE06-D3(BJ)": 0.19, "optB88-vdW": 0.14, "rev-vdW-DF2": 0.17, "ωB97M-V": 0.19}}, {"quantity": "energy of the highest saddle, from the reactants apart", "eV": {"HSE06-D3(BJ)": -0.57, "optB88-vdW": -0.83, "rev-vdW-DF2": -0.56, "ωB97M-V": -0.68, "r²SCAN+rVV10 on a finer k-mesh": -0.71}}, {"quantity": "largest rise to a saddle on the path itself", "definition": "The energy of the saddle less that of the path's start.", "eV": {"r²SCAN+rVV10": 0.45, "HSE06-D3(BJ)": 0.51, "optB88-vdW": 0.43, "rev-vdW-DF2": 0.48, "ωB97M-V": 0.41, "r²SCAN+rVV10 on a finer k-mesh": 0.45}, "agreement": "The slab's 5 methods with dispersion span 0.10 eV, or 22% of r²SCAN+rVV10's value."}, {"quantity": "reaction energy with all the products on the surface, from the reactants apart", "eV": {"r²SCAN+rVV10": -0.87, "HSE06-D3(BJ)": -0.76, "optB88-vdW": -0.96, "rev-vdW-DF2": -0.67, "ωB97M-V": -0.9, "r²SCAN+rVV10 on a finer k-mesh": -0.87}, "agreement": "The slab's 5 methods with dispersion agree on the sign, and span 0.29 eV, or 33% of r²SCAN+rVV10's value."}], "states": [{"state": "the saddle", "is": "a saddle", "lengths_Å": {"H120–N72": 1.01, "O106–Si69": 1.75, "O110–H120": 2.01, "N72–Si69": 2.65}, "angles_deg": {"O110–H120–N72": 137, "Si69–N72–H120": 103, "N72–Si69–O106": 71}, "imaginary_wavenumber_per_cm": 122, "bonded_neighbours_Å": {"Si69": "N50 1.73, N70 1.76, N57 1.78, O106 1.75", "N72": "H120 1.01, H90 1.02, Si59 1.71", "O106": "C107 1.28, Si69 1.75", "O110": "C109 1.22", "H120": "N72 1.01"}, "bader_charges_e": {"Si69": 3.19, "N72": -1.62, "O106": -1.38, "O110": -1.18, "H120": 0.41, "sum over the atoms from the gas": -0.54}, "gap_eV": {"r²SCAN+rVV10": 1.54, "HSE06-D3(BJ)": 2.51}, "dipole_e_Å": 0.17}, {"state": "the path's end", "is": "a minimum", "energy_eV": -0.87, "lengths_Å": {"H120–N72": 1.01, "O106–Si69": 1.71, "O110–H120": 2.03, "N72–Si69": 3.32}, "bonded_neighbours_Å": {"Si69": "N50 1.70, N70 1.74, N57 1.76, O106 1.71", "N72": "H120 1.01, H90 1.01, Si59 1.71", "O106": "C107 1.29, Si69 1.71", "O110": "C109 1.22", "H120": "N72 1.01"}, "bader_charges_e": {"Si69": 3.22, "N72": -1.59, "O106": -1.41, "O110": -1.16, "H120": 0.41, "sum over the atoms from the gas": -0.53}, "gap_eV": {"r²SCAN+rVV10": 1.56, "HSE06-D3(BJ)": 2.55}, "dipole_e_Å": 0.13}]}, {"sort": "condensation of its O–H with the face's N–H group", "equation": "NH₂* + Hhfac → hfac* + NH₃", "reacting_bonds": {"where_the_path's_search_began": "in place of an NH₂ bonded to one Si", "bonds_to_form": ["H120–N103", "Si71–O110"], "bonds_to_break": ["O110–H120"], "bonds_free_to_break_or_stay": ["Si71–N103"]}, "outcome": "Two saddles were found on the path. At the path's start a proton had already moved. Driven back in DFT, that met no clear barrier. Another proposed path has a saddle 0.13 eV lower in r²SCAN+rVV10, but was passed over, as its product was poorer or its other stages higher or not found.", "doubts": ["Some of these results are doubtful; see the notes after them."], "values": [{"quantity": "barrier, from the bound molecule to the highest saddle", "eV": {"r²SCAN+rVV10": 0.77, "HSE06-D3(BJ)": 0.76, "optB88-vdW": 0.75, "rev-vdW-DF2": 0.73, "ωB97M-V": 0.73, "r²SCAN+rVV10 on a finer k-mesh": 0.77}, "agreement": "The slab's 5 methods with dispersion span 0.04 eV, or 5% of r²SCAN+rVV10's value."}, {"quantity": "energy of the highest saddle, from the reactants apart", "eV": {"r²SCAN+rVV10": -0.09, "HSE06-D3(BJ)": 0.01, "optB88-vdW": -0.21, "rev-vdW-DF2": 0.01, "ωB97M-V": -0.14, "r²SCAN+rVV10 on a finer k-mesh": -0.09}, "agreement": "The slab's 5 methods with dispersion lie on both sides of zero, and span 0.22 eV, about a value near zero."}, {"quantity": "reaction energy with all the products on the surface, from the reactants apart", "eV": {"r²SCAN+rVV10": -0.8, "HSE06-D3(BJ)": -0.74, "optB88-vdW": -0.92, "rev-vdW-DF2": -0.67, "ωB97M-V": -0.87, "r²SCAN+rVV10 on a finer k-mesh": -0.8}, "agreement": "The slab's 5 methods with dispersion agree on the sign, and span 0.25 eV, or 31% of r²SCAN+rVV10's value."}, {"quantity": "reaction energy with the by-product in the gas, from the reactants apart", "eV": {"r²SCAN+rVV10": -0.66, "HSE06-D3(BJ)": -0.64, "optB88-vdW": -0.79, "rev-vdW-DF2": -0.57, "ωB97M-V": -0.79, "r²SCAN+rVV10 on a finer k-mesh": -0.66}, "agreement": "The slab's 5 methods with dispersion agree on the sign, and span 0.22 eV, or 33% of r²SCAN+rVV10's value."}, {"quantity": "desorption energy of the by-product, which includes the surface's relaxation afterwards, with no barrier searched for", "eV": {"r²SCAN+rVV10": 0.15, "HSE06-D3(BJ)": 0.1, "optB88-vdW": 0.13, "rev-vdW-DF2": 0.1, "ωB97M-V": 0.08, "r²SCAN+rVV10 on a finer k-mesh": 0.15}, "agreement": "The slab's 5 methods with dispersion agree on the sign, and span 0.07 eV, or 47% of r²SCAN+rVV10's value."}], "states": [{"state": "saddle 2", "is": "a saddle", "energy_eV": -0.09, "lengths_Å": {"H120–N103": 1.02, "Si71–O110": 1.72, "O110–H120": 2.39, "Si71–N103": 2.57}, "angles_deg": {"O110–H120–N103": 85, "Si71–N103–H120": 108, "H120–O110–Si71": 94, "N103–Si71–O110": 68}, "imaginary_wavenumber_per_cm": 117, "bonded_neighbours_Å": {"Si71": "O110 1.72, N70 1.77, N66 1.77, N58 1.81", "N103": "H105 1.01, H104 1.02, H120 1.02", "O110": "C109 1.29, Si71 1.72", "H120": "N103 1.02"}, "bader_charges_e": {"Si71": 3.19, "N103": -1.14, "O110": -1.39, "H120": 0.39}, "gap_eV": {"r²SCAN+rVV10": 1.89, "HSE06-D3(BJ)": 2.87}, "dipole_e_Å": -0.05}, {"state": "the path's end", "is": "a minimum", "energy_eV": -0.8, "lengths_Å": {"H120–N103": 1.01, "Si71–O110": 1.69, "O110–H120": 4.99, "Si71–N103": 5.51}, "bonded_neighbours_Å": {"Si71": "O110 1.69, N66 1.72, N70 1.76, N58 1.77", "N103": "H120 1.01, H105 1.01, H104 1.02", "O110": "C109 1.31, Si71 1.69", "H120": "N103 1.01"}, "bader_charges_e": {"Si71": 3.21, "N103": -1.09, "O110": -1.41, "H120": 0.37}, "gap_eV": {"r²SCAN+rVV10": 1.86, "HSE06-D3(BJ)": 2.86}, "dipole_e_Å": -0.12}, {"state": "the surface after the step", "is": "a minimum", "lengths_Å": {"Si71–O110": 1.69}, "bonded_neighbours_Å": {"Si71": "O110 1.69, N66 1.72, N70 1.76, N58 1.77", "O110": "C109 1.31, Si71 1.69"}, "bader_charges_e": {"Si71": 3.2, "O110": -1.41}, "gap_eV": {"r²SCAN+rVV10": 1.69, "HSE06-D3(BJ)": 2.69}, "band_edges_from_the_vacuum_eV": {"r²SCAN+rVV10": {"highest_filled": -5.14, "lowest_empty": -3.45}, "HSE06-D3(BJ)": {"highest_filled": -5.75, "lowest_empty": -3.06}}, "dipole_e_Å": 0.08}], "notes_on_the_results": {"doubts": ["Another proposed path, which might be lower, came to nothing in DFT. The path has a hump, at which no saddle was found."]}}], "rates": {"about": "Rates are by transition-state theory, from each named method's energies on r²SCAN+rVV10's structures, with a value for each temperature. The spread is the range of the methods' logarithms. rev-vdW-DF2 and optB88-vdW are close kin, so their agreement shows little. Gases are ideal, with their translation, rigid rotation, symmetry number and spin. Calculated vibrations are r²SCAN+rVV10's harmonic ones, of the whole molecule and of the surface's light atoms that it engages. A small imaginary one counts as real, and any under 50 cm⁻¹ is raised to that. Estimated vibrations come from a rule of ours, which turns a gas's rigid motions into soft vibrations and is fitted to calculated ones, so their prefactors are only typical ones. On 919 calculated states, most of them outside that fit, it misses the free energy's thermal part by 12% on average (about 13-fold in a rate at 280 °C), and by far more with bulky ligands, so it's shifted to match a like calculated state where there is one. Every site is taken to cover 0.2 nm², to match the calculated one, to ignore its neighbours and to trap each molecule that strikes it while it's empty. Desorption follows from that by detailed balance. “At once” marks a constant over kT/h, about 10¹³ s⁻¹, where this theory fails and no spread is given. A reaction's rate is how fast an unreacted site is converted for good, if that were its only reaction. A product can fall back until its by-product leaves, or until a further step uses it up, which is assumed to take a second. Only the time that a site spends unreacted is counted, so a rate can exceed that step's. A reaction with no barrier, whose product lies below the bound molecule, is taken straight from the gas, with no wait as that molecule, so its rate is an upper limit. The rate includes the wait for a molecule, so it can't exceed the collisions, and methods that all reach that limit may still differ on the barrier. Tunnelling, other conformers and a weakly bound molecule's free gliding are left out, so the spread isn't the whole error. These are single steps on an ideal face, and not rates of growth.", "celsius": [150, 250, 350, 450], "gas_pressure_Pa": 10, "log10_collisions_with_a_site_per_second": [4.2, 4.2, 4.2, 4.1], "the_whole_molecule": {"vibrations": "calculated", "entropy_of_adsorption_J_per_mol_K_at_250_C_and_1_bar": -194, "desorption": {"log10_prefactor_per_second_at_250_C": 18.1, "log10_rate_constant_per_second": {"r²SCAN+rVV10": [9.0, 10.8, 11.9, 12.7], "rev-vdW-DF2": [10.7, 12.1, 13.1, "at once"], "optB88-vdW": [7.9, 9.8, 11.2, 12.1], "HSE06-D3(BJ)": [10.4, 11.9, 12.8, "at once"], "ωB97M-V": [9.0, 10.7, 11.9, 12.7], "spread": [2.8, 2.3, 1.9, null]}}, "log10_share_of_sites_taken_if_it_did_not_react": {"r²SCAN+rVV10": [-4.8, -6.6, -7.8, -8.6], "rev-vdW-DF2": [-6.4, -7.9, -8.9, -9.6], "optB88-vdW": [-3.6, -5.6, -7.0, -7.9], "HSE06-D3(BJ)": [-6.1, -7.7, -8.7, -9.4], "ωB97M-V": [-4.7, -6.5, -7.7, -8.6], "spread": [2.8, 2.3, 1.9, 1.7]}}, "reactions": [{"equation": "Hhfac → C₅HO₂F₆* + H*", "note": "No barrier was found on the path to its product. By r²SCAN+rVV10 at 150 °C its product mostly falls back, so its rate rests on the assumed further step, and would be higher if that is quicker.", "vibrations": "calculated", "log10_rate_of_first_reaching_its_product_per_site_per_second": {"r²SCAN+rVV10": [4.2, 4.2, 4.2, 4.1], "rev-vdW-DF2": [4.2, 4.2, 4.2, 4.1], "optB88-vdW": [4.2, 4.2, 4.2, 4.1], "HSE06-D3(BJ)": [4.2, 4.2, 4.2, 4.1], "ωB97M-V": [4.2, 4.2, 4.2, 4.1], "spread": [0.0, 0.0, 0.0, 0.0]}, "log10_rate_per_site_per_second_if_it_were_the_only_reaction": {"r²SCAN+rVV10": [2.1, -1.0, -3.0, -4.5], "rev-vdW-DF2": [0.1, -2.6, -4.4, -5.7], "optB88-vdW": [3.6, 0.3, -1.9, -3.5], "HSE06-D3(BJ)": [0.9, -1.9, -3.8, -5.1], "ωB97M-V": [2.5, -0.6, -2.7, -4.2], "spread": [3.5, 2.9, 2.5, 2.2]}}, {"equation": "Hhfac → hfac* + H*, by O–H scission, opening one of the face's Si–N bonds", "note": "By r²SCAN+rVV10 at 150 °C its product mostly falls back, so its rate rests on the assumed further step, and would be higher if that is quicker.", "vibrations": "calculated and estimated", "over_its_transition_state_from_the_bound_molecule": {"log10_prefactor_per_second_at_250_C": 12.8, "log10_rate_constant_per_second": {"rev-vdW-DF2": [10.3, 10.8, 11.1, 11.3], "optB88-vdW": [10.7, 11.1, 11.6], "HSE06-D3(BJ)": [10.1, 10.6, 11.0], "ωB97M-V": [10.1, 10.7, 11.0]}}, "log10_rate_per_site_per_second_if_it_were_the_only_reaction": {"r²SCAN+rVV10": [-4.4, -6.2, -7.4, -8.3], "rev-vdW-DF2": [-6.8, -8.2, -9.1, -9.7], "optB88-vdW": [-3.4, -5.4, -6.7, -7.7], "HSE06-D3(BJ)": [-5.7, -7.3, -8.3, -9.1], "ωB97M-V": [-4.0, -5.9, -7.2, -8.1], "spread": [3.4, 2.8, 2.4, 2.0]}}, {"equation": "NH₂* + Hhfac → hfac* + NH₃", "vibrations": "calculated", "over_its_transition_state_from_the_bound_molecule": {"log10_prefactor_per_second_at_250_C": 12.8, "log10_rate_constant_per_second": {"r²SCAN+rVV10": [3.2, 5.0, 6.2, 7.1], "rev-vdW-DF2": [3.6, 5.4, 6.6, 7.4], "optB88-vdW": [3.4, 5.2, 6.4, 7.3], "HSE06-D3(BJ)": [3.3, 5.1, 6.3, 7.2], "ωB97M-V": [3.7, 5.4, 6.6, 7.5], "spread": [0.5, 0.4, 0.4, 0.4]}}, "log10_reverse_rate_constant_per_second": {"r²SCAN+rVV10": [2.8, 4.5, 5.6, 6.4], "rev-vdW-DF2": [3.3, 4.8, 5.9, 6.6], "optB88-vdW": [2.9, 4.5, 5.6, 6.4], "HSE06-D3(BJ)": [2.4, 4.1, 5.3, 6.1], "ωB97M-V": [2.6, 4.3, 5.4, 6.2], "spread": [0.9, 0.6, 0.5]}, "desorption_of_its_by_product": "at once", "log10_chance_that_a_colliding_molecule_reacts_before_it_leaves": {"r²SCAN+rVV10": [-5.9, -5.8, -5.7, -5.6], "rev-vdW-DF2": [-7.1, -6.8, -6.5, -6.3], "optB88-vdW": [-4.5, -4.6, -4.7, -4.8], "HSE06-D3(BJ)": [-7.1, -6.8, -6.5, -6.3], "ωB97M-V": [-5.3, -5.3, -5.3, -5.3], "spread": [2.6, 2.2, 1.8, 1.5]}, "log10_rate_per_site_per_second_if_it_were_the_only_reaction": {"r²SCAN+rVV10": [-1.6, -1.6, -1.5, -1.5], "rev-vdW-DF2": [-2.8, -2.5, -2.3, -2.2], "optB88-vdW": [-0.2, -0.4, -0.6, -0.6], "HSE06-D3(BJ)": [-2.8, -2.6, -2.4, -2.2], "ωB97M-V": [-1.1, -1.1, -1.1, -1.1], "spread": [2.6, 2.2, 1.8, 1.6]}}]}, "run_times": ["placing of the adsorbate's starts, by geometry alone: 4 s on 4 vCPUs (Intel Xeon).", "relaxations with a learned potential, and not DFT, 2 runs (120 atoms): 2 to 41 s each on one shared H100.", "anneals by molecular dynamics, and relaxations with a learned potential, and not DFT, 4 runs (116 to 120 atoms): 33 to 65 s each on one shared H100.", "search for poses with the learned potential PET-MAD-S 1.6.0 and D3 (120 atoms): 2,032 s on 16 vCPUs (AMD EPYC).", "r²SCAN+rVV10 relaxation, with the learned potential PET-MAD choosing the steps, 17 runs (105 to 120 atoms): 31 to 228 s each on 16 vCPUs (AMD EPYC, Intel Xeon).", "r²SCAN+rVV10 single point, with a search for lower electronic states, 22 runs (105 to 120 atoms): 35 to 172 s each on 16 vCPUs (AMD EPYC, Intel Xeon).", "r²SCAN+rVV10 relaxation of a molecule in the DFT code, with the learned potential PET-MAD choosing the steps, 2 runs (4 to 15 atoms): 28 to 34 s each on 8 vCPUs (AMD EPYC).", "r²SCAN+rVV10 single point of a molecule in the DFT code, with a search for lower electronic states, 4 runs (4 to 15 atoms): 24 to 52 s each on 8 vCPUs (AMD EPYC, Intel Xeon).", "search for the step's paths with the learned potential PET-MAD and D3(BJ), 2 runs (120 atoms): 8,267 to 9,592 s each on 16 vCPUs (AMD EPYC, Intel Xeon).", "first guesses at the step's saddles with the learned potential PET-MAD and D3(BJ), 2 runs (120 atoms): 502 to 507 s each on 16 vCPUs (AMD EPYC).", "searches for saddles and their ends with a learned potential, and not DFT, 6 runs (120 atoms): 24 to 295 s each on one shared H100.", "turning groups about their bonds, with no energies, 2 runs: 2 s each on 4 vCPUs (AMD EPYC).", "checks of the proposed structures with the learned potential PET-MAD and D3(BJ), 2 runs (120 atoms): 334 to 439 s each on 8 vCPUs (AMD EPYC).", "r²SCAN+rVV10 search for saddles and their ends in the DFT code, with the learned potential PET-MAD choosing the steps, 6 runs (120 atoms): 267 to 6,327 s each on 16 vCPUs (AMD EPYC, Intel Xeon).", "rev-vdW-DF2 single point of a molecule in the DFT code, with a search for lower electronic states, 2 runs (4 to 15 atoms): 20 to 26 s each on 8 vCPUs (AMD EPYC).", "optB88-vdW single point of a molecule in the DFT code, with a search for lower electronic states, 2 runs (4 to 15 atoms): 20 to 75 s each on 8 vCPUs (AMD EPYC, Intel Xeon).", "HSE06-D3(BJ) single point of a molecule in the DFT code, with a search for lower electronic states (15 atoms): 12 s on one H200.", "ωB97M-V single point of a molecule in the DFT code, with a search for lower electronic states (15 atoms): 20 s on one H100.", "rev-vdW-DF2 single point, with a search for lower electronic states, 3 runs (105 to 120 atoms): 42 to 72 s each on 16 vCPUs (AMD EPYC).", "optB88-vdW single point, with a search for lower electronic states, 3 runs (105 to 120 atoms): 35 to 67 s each on 16 vCPUs (AMD EPYC).", "HSE06-D3(BJ) single point, with a search for lower electronic states, 3 runs (105 to 120 atoms): 11 to 17 s each on one H200.", "ωB97M-V single point, with a search for lower electronic states, 3 runs (105 to 120 atoms): 22 to 33 s each on one H200.", "rev-vdW-DF2 single points on 3 structures in the DFT code, with a search for lower electronic states (120 atoms): 158 s on 16 vCPUs (AMD EPYC).", "optB88-vdW single points on 3 structures in the DFT code, with a search for lower electronic states (120 atoms): 141 s on 16 vCPUs (AMD EPYC).", "HSE06-D3(BJ) single points on 3 structures in the DFT code, with a search for lower electronic states (120 atoms): 49 s on one H100.", "ωB97M-V single points on 3 structures in the DFT code, with a search for lower electronic states (120 atoms): 91 s on one H200.", "r²SCAN+rVV10 single points on 3 structures in the DFT code, with a search for lower electronic states (120 atoms): 425 s on 16 vCPUs (AMD EPYC).", "HSE06-D3(BJ) single point of a molecule in the DFT code, with a search for lower electronic states (4 atoms): 21 s on 8 vCPUs (AMD EPYC).", "ωB97M-V single point of a molecule in the DFT code, with a search for lower electronic states (4 atoms): 60 s on 8 vCPUs (AMD EPYC).", "rev-vdW-DF2 single points on 5 structures in the DFT code, with a search for lower electronic states (120 atoms): 264 s on 16 vCPUs (AMD EPYC).", "optB88-vdW single points on 5 structures in the DFT code, with a search for lower electronic states (120 atoms): 351 s on 16 vCPUs (AMD EPYC).", "HSE06-D3(BJ) single points on 5 structures in the DFT code, with a search for lower electronic states (120 atoms): 90 s on one H200.", "ωB97M-V single points on 5 structures in the DFT code, with a search for lower electronic states (120 atoms): 131 s on one H200.", "r²SCAN+rVV10 single points on 5 structures in the DFT code, with a search for lower electronic states (120 atoms): 837 s on 16 vCPUs (AMD EPYC).", "r²SCAN+rVV10 force constants by finite differences in the DFT code, 15 runs (105 to 120 atoms): 68 to 1,777 s each on 16 vCPUs (AMD EPYC, Intel Xeon).", "r²SCAN+rVV10 force constants by finite differences in the DFT code, 2 runs (4 to 15 atoms): 384 to 418 s each on 8 vCPUs (AMD EPYC, Intel Xeon)."]}